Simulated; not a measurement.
{"title": "A matched pair for the selective deposition of HfO₂: Hf(NO₃)₄, with no inhibitor, on TaN(100) and on SiO₂", "precursor": "Hf(NO₃)₄ [tetrakis(nitrato)hafnium]", "series": ["Selective deposition: Hf(NO₃)₄ [tetrakis(nitrato)hafnium], with no inhibitor, on two surfaces. The first is each member in turn, and the second is amorphous SiO₂ with 4.1 OH per nm²", "Selective deposition: each precursor, with no inhibitor, on two surfaces. The first is bare cubic TaN(100), distorted, and the second is amorphous SiO₂ with 4.1 OH per nm²"], "method": "Plane-wave PAW DFT, on periodic slabs. Learned potentials quenched any glass and proposed the poses and paths, and r²SCAN+rVV10 refined the lowest, so it gives the structures, bond lengths and charges. The other functionals' energies are single points on those structures, with hybrids only where the slab has a gap. A lower pose or path may exist, and only a few sorts of first reaction were searched.", "known_errors": "Such calculations failed our test of whether they predict a measured selectivity. A kinetic rule, which we fixed beforehand, turned their energies into a call of growth on one surface, on the other, or with no selectivity. It was right for 22 of 50 published cases (44%), where always saying “no selectivity” is right for 25. Of the 25 selective cases it got 6 and had 3 backwards, and it called 9 of the other 25 selective. Where all the functionals agreed it was right for 19 of 38. On 24 further cases it got 11, as does that same guess. This tests the slabs, the energies and that rule together, and says nothing of any one energy's accuracy. The simpler comparisons of rates that are given here weren't tested themselves, and neither they nor the methods' agreement should be read as a forecast of whether or where a film grows. Each surface is one small, ideal patch, which is taken to stay as it is. A rate is that of the most reactive site that was found, however scarce, so a face with few such sites can seem as reactive as one with many. Steps, grain boundaries, dirt, later reactions, the precursor's decomposition in the gas and the growth of nuclei are left out, so a ratio of first steps' rates isn't a film's selectivity. This method's transition states missed our check against measurements: r²SCAN+rVV10 put 18 of 19, mostly of small molecules on silicon and metals, lower against the gas than experiments do, and was off by 0.38 eV on average (76% of their mean size, or 3.7 decades in a rate at 250 °C), and rev-vdW-DF2 by 0.30 eV (59%). A second check judged r²SCAN+rVV10's mean errors by pass marks that we fixed beforehand. Its measurements are mostly of small molecules, and its desorptions mostly of weakly bound ones, near 200 K. The 55 free-energy barriers to desorption from metals were 22% off, mostly too high, which passes, but is no better than guessing one value for all (rev-vdW-DF2 was 30% off, mostly too low, and misses). Without Au and Ag r²SCAN+rVV10's error is 32%, which would miss. The 31 on bare oxides and graphite were 18% off, which passes (rev-vdW-DF2 was 29% off, and misses). The 20 prefactors of desorption were 1.5 decades off, mostly too high, which only just passes, but is no better than guessing one value for all. The 16 free-energy barriers to a first reaction on metals were 26% off, mostly too low, which misses (rev-vdW-DF2 was 26% off, mostly too low, and misses). The 14 free-energy barriers to a layer's decomposition on metals were 51% off, mostly too high, which misses, and is no better than guessing one value for all (rev-vdW-DF2 was 50% off, and misses). The worst was four times too high, in a perfect layer that left its fragments no free site, and 3 more layers gave no value. The 10 chances that a precursor reacts at a collision were 4.2 decades off, too high in 8, which misses, and is no better than guessing one value for all (rev-vdW-DF2 was 4.0 decades off, too high in 8, and misses). About half of those references are our estimates from the dose that saturates a face, whereas the calculation is for its best site. The 12 chances that H₂ or CH₄ reacts at a collision with a metal were 1.6 decades off, too high in 12, which passes (rev-vdW-DF2 was 1.0 decades off, too high in 10, and passes). The 43 full layers' densities were 27% off, which misses. On metals the outcome was right for 42 of 43 molecules that react on heating, and 18 of 27 that leave whole, which misses. Another 5 of its slowest cases hadn't ended. No rate was checked for a precursor of Mo, Ru or Hf, on a native oxide, or for any precursor on a layer. The TaN(100) slab isn't in its lowest form. The values here count from the slab as it was prepared, unless they say otherwise. We didn't test whether a state has taken a lower form. Our TaN(100) has only three planes, which may be too few. The SiO₂ slab isn't in its lowest form. The values here count from the slab as it was prepared, unless they say otherwise.", "definitions": "Energies are electronic ones, in eV, with no zero-point term. A binding energy, a top and a reaction energy count from the surface and the molecule apart, and are negative where they lie lower. A reaction's top is its highest saddle, or what stands in for one, and its products may lie higher still. Its barrier is that top above the whole molecule's bound state, as it's given. No barrier was searched between that state and the gas or a path's start, so the desorption barrier is taken as the binding's size. A reaction's values are those of the site where its path was followed, and its product may lie lower at another. A table of the fastest reaction's rates takes each method's own fastest at each temperature. A star marks what is bound to the surface, and ·H a molecule or ligand that has taken up a hydrogen.", "rates": {"about": "Rates are by transition-state theory, from each named method's energies on r²SCAN+rVV10's structures, with a value for each temperature. The spread is the range of the methods' logarithms. rev-vdW-DF2 and optB88-vdW are close kin, so their agreement shows little. Gases are ideal, with their translation, rigid rotation, symmetry number and spin. Calculated vibrations are r²SCAN+rVV10's harmonic ones, of the whole molecule and of the surface's light atoms that it engages. A small imaginary one counts as real, and any under 50 cm⁻¹ is raised to that. Estimated vibrations come from a rule of ours, which turns a gas's rigid motions into soft vibrations and is fitted to calculated ones, so their prefactors are only typical ones. On 919 calculated states, most of them outside that fit, it misses the free energy's thermal part by 12% on average (about 13-fold in a rate at 280 °C), and by far more with bulky ligands, so it's shifted to match a like calculated state where there is one. Every site is taken to cover 0.2 nm², to match the calculated one, to ignore its neighbours and to trap each molecule that strikes it while it's empty. Desorption follows from that by detailed balance. “At once” marks a constant over kT/h, about 10¹³ s⁻¹, where this theory fails and no spread is given. A reaction's rate is how fast an unreacted site is converted for good, if that were its only reaction. A product can fall back until its by-product leaves, or until a further step uses it up, which is assumed to take a second. Only the time that a site spends unreacted is counted, so a rate can exceed that step's. The rate includes the wait for a molecule, so it can't exceed the collisions, and methods that all reach that limit may still differ on the barrier. Tunnelling, other conformers and a weakly bound molecule's free gliding are left out, so the spread isn't the whole error. These are single steps on an ideal face, and not rates of growth.", "celsius": [150, 250, 350], "pressures_Pa": {"precursor": 10}}, "surfaces": {"TaN(100)": {"is": "bare cubic TaN(100), distorted", "note": "Real cubic TaN has vacancies. This perfect, thin slab distorts, which lifts one top N in four and lowers the energy by about 0.17 eV for each top Ta. That pattern is this cell's, not a measured one, and an adsorbate can change it.", "work_function_eV": {"r²SCAN+rVV10": 3.34}}, "SiO₂": {"is": "amorphous SiO₂ with 4.1 OH per nm²", "note": "This is one patch of 1.5 nm² of one glass, whose sites differ from each other and from other patches'. It has strained small rings, and hollows about 5 Å deep.", "slab's_band_edges_from_the_vacuum_eV": {"r²SCAN+rVV10": {"highest_filled": -8.15, "lowest_empty": -1.93}, "HSE06-D3(BJ)": {"highest_filled": -9.09, "lowest_empty": -1.75}}}}, "precursor_on_the_clean_surfaces": {"TaN(100)": {"cell": "1.54 nm², 96 atoms before the gas, 3×3 k-points and 540 eV", "doubts": ["Some of these results are doubtful; see the notes after them."], "whole_molecule": "No adsorbed state in which it stays whole is given.", "fastest_reaction_by_r²SCAN+rVV10_at_250_C": {"equation": "Hf(NO₃)₄ → HfN₂O₇* + NO₂* + NO₃*, in which further bonds part too", "doubts": ["Some of these results are doubtful; see the notes after them."], "sort": "scission of its Hf–NO₃ bond", "bader_charge_of_the_gas's_atoms_at_its_end_e": -3.87, "reaction_energy_eV": {"r²SCAN+rVV10": -14.25, "rev-vdW-DF2": -12.91, "optB88-vdW": -13.57, "spread": "1.34 eV (9%)"}, "vibrations": "calculated", "notes_on_the_results": {"doubts": ["No barrier was found on the path to its product, so its rate is an upper limit.", "Bonds other than its own changed too, and the energies include that."]}}, "log10_rate_of_the_fastest_reaction_per_site_per_second": {"r²SCAN+rVV10": [4.1, 4.0, 4.0], "rev-vdW-DF2": [4.1, 4.0, 4.0], "optB88-vdW": [4.1, 4.0, 4.0], "spread": [0.0, 0.0, 0.0]}, "other_reactions": [{"equation": "Hf(NO₃)₄ → HfN₄O₁₂*, with its ring open", "doubts": ["Some of these results are doubtful; see the notes after them."], "r²SCAN+rVV10": {"reaction_energy_eV": -9.37}, "notes_on_the_results": {"doubts": ["No path was found.", "Its reaction energy is that of a lower form of the product, to which no way was calculated."]}}], "notes_on_the_results": {"doubts": ["No bound state of the whole molecule was found, as the poses that DFT relaxed reacted.", "The search for poses also met a reacted state (Hf(NO₃)₄ → HfN₂O₈* + NO₂* + NO* + O*) at about -19.1 eV in r²SCAN+rVV10, below the bound molecule and every product on the surface that is given. No path to it is given, so the molecule may be held more firmly than these values and rates suggest."]}}, "SiO₂": {"cell": "1.45 nm², 101 atoms before the gas, 1×1 k-points and 540 eV", "whole_molecule": {"held_by": "1 bond between its Hf and the face's O and 2 hydrogen bonds between its O and the face's H", "shortest_distances_Å": {"its Hf to the face's O": 2.3, "its O to the face's H": 1.88}, "its_most_stretched_bond": "Hf–O, by 8%", "bader_charge_of_the_bound_molecule_e": -0.08, "binding_energy_eV": {"r²SCAN+rVV10": -1.58, "rev-vdW-DF2": -1.32, "optB88-vdW": -1.7, "HSE06-D3(BJ)": -1.44, "ωB97M-V": -1.6, "spread": "0.38 eV (24%)"}, "vibrations": "calculated", "desorption": {"log10_prefactor_per_second_at_250_C": 20.7, "log10_rate_constant_per_second": {"r²SCAN+rVV10": [3.1, 6.4, 8.7], "rev-vdW-DF2": [6.2, 9.0, 10.8], "optB88-vdW": [1.6, 5.3, 7.7], "HSE06-D3(BJ)": [4.7, 7.8, 9.8], "ωB97M-V": [2.8, 6.3, 8.6], "spread": [4.6, 3.7, 3.1]}}}, "fastest_reaction_by_r²SCAN+rVV10_at_250_C": {"equation": "O–H* + Hf(NO₃)₄ → O–Hf(NO₃)₃* + HNO₃", "sort": "exchange of its NO₃ with the face's O–H", "lengths_at_its_top_Å": {"O–H, parting": 0.97, "H–O, forming": 2.13, "Hf–O, forming": 2.3}, "barrier_eV": {"r²SCAN+rVV10": 1.09, "rev-vdW-DF2": 1.07, "optB88-vdW": 1.18, "HSE06-D3(BJ)": 1.09, "ωB97M-V": 1.05, "spread": "0.13 eV (12%)"}, "top_eV": {"r²SCAN+rVV10": -0.49, "rev-vdW-DF2": -0.25, "optB88-vdW": -0.52, "HSE06-D3(BJ)": -0.35, "ωB97M-V": -0.55, "spread": "0.30 eV (61%)"}, "reaction_energy_with_the_by_product_in_the_gas_eV": {"r²SCAN+rVV10": -0.33, "rev-vdW-DF2": -0.19, "optB88-vdW": -0.35, "HSE06-D3(BJ)": -0.32, "ωB97M-V": -0.33, "spread": "0.16 eV (48%)"}, "the_same_with_the_product_settled_to_a_lower_form_which_the_rates_do_not_use_eV": {"r²SCAN+rVV10": -0.5, "rev-vdW-DF2": -0.39, "optB88-vdW": -0.57, "HSE06-D3(BJ)": -0.51, "ωB97M-V": -0.5, "spread": "0.18 eV (36%)"}, "desorption_barrier_of_the_by_product_eV": {"r²SCAN+rVV10": 0.69, "rev-vdW-DF2": 0.54, "optB88-vdW": 0.64, "HSE06-D3(BJ)": 0.54, "ωB97M-V": 0.65, "spread": "0.15 eV (22%)"}, "vibrations": "calculated", "log10_prefactor_per_second_at_250_C": 14.6}, "log10_rate_of_the_fastest_reaction_per_site_per_second": {"r²SCAN+rVV10": [1.3, 1.4, 0.9], "rev-vdW-DF2": [-0.6, -0.9, -1.2], "optB88-vdW": [0.1, 1.6, 1.0], "HSE06-D3(BJ)": [0.6, 0.1, -0.3], "ωB97M-V": [1.8, 2.0, 1.3], "spread": [2.4, 2.9, 2.5]}}}, "comparison": {"about": "These are calculated steps on ideal slabs, and no forecast of whether or where a film grows, even where the methods agree. A rule that we built on such steps called 22 of 50 published cases of selective deposition rightly (44%), where always saying “no selectivity” gets 25. What follows comes from the same states as the rates above. The precursor's uptake is how often an empty site gains it for at least a second. Where the bound molecule stays that long, every collision is assumed to count, less any that a calculated saddle before that state turns back. Otherwise it's the collisions times the chance of its likeliest reaction that leaves its central atom there. It has a range where a product can fall back or carry that atom off, or where the whole molecule, if it ignored its neighbours, would fill most sites but leaves within a second, as the further step that uses that state up takes a second or no time. Where r²SCAN+rVV10 has a by-product leave within that second, its calculated exit is the further step, and gives no range.", "log10_of_the_precursor's_uptake_on_TaN(100)_over_that_on_SiO₂": {"r²SCAN+rVV10": ["0.0 to 1.8", 2.6, 3.2], "rev-vdW-DF2": [4.7, 5.0, 5.2], "optB88-vdW": ["0.0 to 1.5", 2.4, 3.0], "spread": [4.7, 2.6, 2.2]}, "at_250_C": "By r²SCAN+rVV10, on TaN(100) the precursor is taken up by reacting (Hf(NO₃)₄ → HfN₂O₇* + NO₂* + NO₃*, in which further bonds part too), at about 10^4 s⁻¹. On TaN(100) DFT didn't search for a barrier on the way to that path's start, so the rate may be too high. On SiO₂ the precursor is taken up by reacting (O–H* + Hf(NO₃)₄ → O–Hf(NO₃)₃* + HNO₃), at about 10^1 s⁻¹. Its calculated uptake is at least tenfold faster on TaN(100) by all 3 methods. It's over 1 s⁻¹ on both by r²SCAN+rVV10 and optB88-vdW."}, "run_times": {"about": "Measured hours of all the calculations that this pair draws on, most of which other records share. A card is a GPU.", "programs": ["dft", "dft", "PET-MAD-S 1.6.0", "simple-dftd3 1.7"], "r²SCAN+rVV10": {"core_hours": 918.38, "card_hours": 0.17}, "rev-vdW-DF2": {"core_hours": 27.71}, "optB88-vdW": {"core_hours": 51.18}, "HSE06-D3(BJ)": {"core_hours": 1.03, "card_hours": 0.04}, "ωB97M-V": {"core_hours": 9.36, "card_hours": 0.1}, "searches, and other runs": {"core_hours": 195.1, "card_hours": 0.08}}}